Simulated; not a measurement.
{"material": "amorphous Al₀.₉Er₀.₁O₁.₅ on InAlAs₂", "family": "amorphous insulators on silicon, germanium and other cubic channels", "design": {"channel": "InAlAs2", "host": "Al", "guest": "Er", "share": 0.1, "nitrogen": 0}, "what": "one periodic stack of amorphous Al₀.₉Er₀.₁O₁.₅ and InAlAs₂(001), with two interfaces", "formula": "Al83Er7In24As40O111", "method": "A stack is periodic, with two abrupt interfaces on InAlAs₂(001), and has no native oxide, interlayer, hydrogen or fixed charge. Both of the channel's faces end in Al and In. The insulator has just enough extra anions to take the electrons of the faces' cut bonds. The channel is an unstrained, ordered cell of eight atoms, and not a random alloy. The insulator was melted and quenched between the faces by the learned potential PET-MAD, with every mass set to 25 u, under restraints that keep the channel whole, its back bonds free of anions, the anions apart and the film unpolarised. Then r²SCAN relaxed it for up to about eight steps at one k-point, with the channel's inner planes held, and lined up the two sides by the potentials at their atoms. The insulator's edges are medians over 6 cells of the glass alone, which PET-MAD quenched and r²SCAN relaxed. They are from PBE0 with 1/ε∞ of exact exchange, in one snapshot of PET-MAD's zero-point and 300 K vibrations. The channel's edges are HSE06's at r²SCAN's lattice, with the valence edge raised as spin–orbit coupling raises r²SCAN's. The code is our DFT code, but for the channel's lattice and spin–orbit shift and the glass's ε∞, which are VASP's.", "check_against_measurements": {"summary": "This method failed its check, against internal photoemission from one group on 12 channels and photoemission from seven groups on silicon. Between channels, a change in the insulator's conduction edge over the channel's valence edge was 0.68 eV off (root mean square), where 0.5 was allowed and predicting no change gives 0.70. A change of insulator was 0.69 eV off for electrons, against 0.64, and 0.87 for holes, against 0.92. Without silica, both were about twice as far off as predicting no change. Against internal photoemission, the conduction edges of insulators other than silica lay 0.5 eV too low on silicon, on average, and 0.5 eV too high on germanium. Barriers for holes were 0.7 eV too high on average, and Al₂O₃'s and HfO₂'s on silicon 0.9 to 2.3 eV too high. Nine of the alloy channels weren't compared, SiGe among them. The channel's gap, which the barrier for electrons subtracts, is unchecked, as are the density, the permittivity and the bonds.", "properties": {}}, "known_limit": "Where our DFT code holds a lanthanide's 4f shell in the core, it uses pslibrary's PAW files with an added f projector. That projector was set by agreement with VASP, so a repeat in VASP isn't wholly independent.", "caveats": ["The potential feels no long-range field, and it sets where the ions near the interface end up, and so the interface's dipole. Melting eight pairs again in r²SCAN moved their mean barriers by up to 0.7 eV, and the standard errors leave that out.", "A stack has a gap if r²SCAN gives it over 0.3 eV at its one k-point. The others are averaged in, and the mean is unsound if they are the majority.", "The learned potential treated Er as Y. DFT has Er with its 4f shell in the core, so the edges leave out any 4f levels.", "By our own rule, a cell is partly crystallised if its cations' strongest Bragg peak is over half a perfect crystal's. Glassy ones have 0.15 to 0.4 of it, and some lie between.", "The hybrid's gaps of these glasses can miss those of real films by about 2 eV either way. Silica's is 9.9 eV against a measured 8.9 (Afanas'ev and Stesmans, 2000)."], "against_photoemission": "This very pair wasn't compared. In the check's Al₂O₃ on InAlAs₂, the insulator's conduction edge over the channel's valence edge is 0.50 eV below one group's measured value, and the barrier for holes is 1.56 eV above what follows from that group's gap of the insulator. This design may miss by another amount.", "this_stack": {"electron_barrier_ev": 2.265, "hole_barrier_ev": 3.527, "r2scan_gap_at_one_k_point_ev": 1.872}, "mean_of_all_stacks": {"electron_barrier_ev": 2.057, "hole_barrier_ev": 3.732, "percent_with_a_gap": 100.0}, "partly_crystallised": false, "strongest_bragg_peak_of_the_cations": 0.175, "mean_atom_of_the_channel_faces": {"bonds_to_insulator_anions": 2.125, "bonds_to_insulator_cations": 0.25, "bonds_along_the_face": 0.0, "share_with_under_four_bonds": 0.0}, "largest_force_left_ev_angstrom": 0.143, "quench_ps": 13.8, "structure_from_learned_potential": {"lattice_angstrom": [[11.771, 0.0, 0.0], [0.0, 11.771, 0.0], [0.0, 0.0, 31.903]], "sites_fractional": [["Al", 0.9926, 0.0161, 0.4648], ["In", 0.2065, 0.2152, 0.4657], ["Al", 0.0506, 0.5191, 0.4815], ["In", 0.2856, 0.8062, 0.4458], ["Al", 0.4993, 0.0105, 0.4569], ["In", 0.7206, 0.2266, 0.4604], ["Al", 0.5212, 0.5554, 0.4685], ["In", 0.7545, 0.7465, 0.455], ["As", 0.103, 0.3743, 0.4217], ["As", 0.3787, 0.1387, 0.4156], ["As", 0.104, 0.8907, 0.4139], ["As", 0.3934, 0.6349, 0.4142], ["As", 0.6073, 0.3881, 0.4212], ["As", 0.8814, 0.1326, 0.415], ["As", 0.6186, 0.8822, 0.4136], ["As", 0.9011, 0.6172, 0.419], ["Al", 0.9994, 0.2564, 0.37], ["In", 0.252, 0.0066, 0.3681], ["Al", 0.9991, 0.7493, 0.3702], ["In", 0.2473, 0.4959, 0.3729], ["Al", 0.5, 0.2595, 0.3706], ["In", 0.7547, 0.0038, 0.3677], ["Al", 0.5065, 0.7543, 0.3674], ["In", 0.7551, 0.5019, 0.3719], ["As", 0.1142, 0.125, 0.3228], ["As", 0.3858, 0.375, 0.3228], ["As", 0.1142, 0.625, 0.3228], ["As", 0.3858, 0.875, 0.3228], ["As", 0.6142, 0.125, 0.3228], ["As", 0.8858, 0.375, 0.3228], ["As", 0.6142, 0.625, 0.3228], ["As", 0.8858, 0.875, 0.3228], ["Al", 0.0, 0.0, 0.2767], ["In", 0.25, 0.25, 0.2767], ["Al", 0.0, 0.5, 0.2767], ["In", 0.25, 0.75, 0.2767], ["Al", 0.5, 0.0, 0.2767], ["In", 0.75, 0.25, 0.2767], ["Al", 0.5, 0.5, 0.2767], ["In", 0.75, 0.75, 0.2767], ["As", 0.1142, 0.375, 0.2306], ["As", 0.3858, 0.125, 0.2306], ["As", 0.1142, 0.875, 0.2306], ["As", 0.3858, 0.625, 0.2306], ["As", 0.6142, 0.375, 0.2306], ["As", 0.8858, 0.125, 0.2306], ["As", 0.6142, 0.875, 0.2306], ["As", 0.8858, 0.625, 0.2306], ["Al", 0.0, 0.25, 0.1845], ["In", 0.25, 0.0, 0.1845], ["Al", 0.0, 0.75, 0.1845], ["In", 0.25, 0.5, 0.1845], ["Al", 0.5, 0.25, 0.1845], ["In", 0.75, 0.0, 0.1845], ["Al", 0.5, 0.75, 0.1845], ["In", 0.75, 0.5, 0.1845], ["As", 0.1142, 0.125, 0.1384], ["As", 0.3858, 0.375, 0.1384], ["As", 0.1142, 0.625, 0.1384], ["As", 0.3858, 0.875, 0.1384], ["As", 0.6142, 0.125, 0.1384], ["As", 0.8858, 0.375, 0.1384], ["As", 0.6142, 0.625, 0.1384], ["As", 0.8858, 0.875, 0.1384], ["Al", 0.0059, 0.9979, 0.0906], ["In", 0.2562, 0.24, 0.091], ["Al", 0.9982, 0.5012, 0.0955], ["In", 0.2573, 0.7446, 0.0921], ["Al", 0.5027, 0.0005, 0.0929], ["In", 0.7529, 0.2408, 0.0894], ["Al", 0.5001, 0.5012, 0.092], ["In", 0.7555, 0.7408, 0.093], ["As", 0.0978, 0.3669, 0.0539], ["As", 0.4022, 0.1239, 0.0429], ["As", 0.1241, 0.8706, 0.045], ["As", 0.4056, 0.637, 0.0446], ["As", 0.6109, 0.3712, 0.0444], ["As", 0.8911, 0.1154, 0.0404], ["As", 0.6152, 0.8676, 0.0506], ["As", 0.8935, 0.619, 0.0438], ["Al", 0.9846, 0.2679, 0.9965], ["In", 0.2756, 0.9839, 0.0011], ["Al", 0.0051, 0.7495, 0.9979], ["In", 0.256, 0.4949, 0.0242], ["Al", 0.4753, 0.2844, 0.9925], ["In", 0.7844, 0.9409, 0.004], ["Al", 0.5325, 0.811, 0.982], ["In", 0.77, 0.4731, 0.0025], ["O", 0.02, 0.1414, 0.6605], ["O", 0.3807, 0.5795, 0.6295], ["O", 0.5499, 0.7123, 0.5765], ["O", 0.718, 0.6005, 0.747], ["Al", 0.103, 0.244, 0.6843], ["O", 0.2238, 0.1534, 0.6997], ["Er", 0.9446, 0.6429, 0.5558], ["Al", 0.7189, 0.4869, 0.6031], ["O", 0.7693, 0.8998, 0.7356], ["O", 0.6825, 0.4939, 0.9449], ["Al", 0.765, 0.0401, 0.7576], ["Al", 0.1329, 0.3632, 0.7752], ["O", 0.2888, 0.486, 0.8446], ["Er", 0.3528, 0.5786, 0.6992], ["Al", 0.288, 0.455, 0.5339], ["Al", 0.3177, 0.0788, 0.5903], ["O", 0.0149, 0.0541, 0.9128], ["O", 0.6693, 0.38, 0.8565], ["Al", 0.1492, 0.5854, 0.9287], ["O", 0.8725, 0.3713, 0.8743], ["O", 0.7849, 0.9768, 0.8083], ["Al", 0.4008, 0.3359, 0.7954], ["Al", 0.3743, 0.9257, 0.7482], ["O", 0.5714, 0.2971, 0.5388], ["O", 0.3609, 0.0627, 0.7733], ["O", 0.3023, 0.3022, 0.5123], ["Al", 0.4364, 0.4391, 0.6272], ["Al", 0.3457, 0.8926, 0.5326], ["O", 0.085, 0.5176, 0.8855], ["Er", 0.7312, 0.3177, 0.9174], ["O", 0.698, 0.9023, 0.567], ["Al", 0.9973, 0.1559, 0.7707], ["Al", 0.7403, 0.282, 0.7343], ["Al", 0.4125, 0.2393, 0.9001], ["Al", 0.8511, 0.5999, 0.7688], ["Al", 0.6603, 0.5264, 0.7041], ["Al", 0.2379, 0.023, 0.6693], ["O", 0.8892, 0.9417, 0.4916], ["O", 0.5366, 0.1924, 0.6678], ["O", 0.2423, 0.0565, 0.9447], ["O", 0.8121, 0.0156, 0.66], ["Al", 0.7926, 0.6722, 0.8523], ["O", 0.0652, 0.3909, 0.8227], ["O", 0.129, 0.0788, 0.7756], ["O", 0.4417, 0.3014, 0.8499], ["Al", 0.1451, 0.1493, 0.9179], ["Al", 0.1994, 0.8157, 0.6095], ["O", 0.4836, 0.8426, 0.7767], ["O", 0.3507, 0.6536, 0.7597], ["O", 0.1762, 0.4322, 0.5736], ["Al", 0.1306, 0.3055, 0.5958], ["Al", 0.2287, 0.7162, 0.7793], ["O", 0.6157, 0.6594, 0.4885], ["O", 0.31, 0.6006, 0.5537], ["O", 0.0867, 0.0975, 0.4955], ["O", 0.522, 0.274, 0.9396], ["O", 0.9808, 0.1266, 0.8259], ["O", 0.8193, 0.2602, 0.6897], ["O", 0.7948, 0.1468, 0.8834], ["O", 0.2493, 0.9921, 0.5533], ["O", 0.0591, 0.273, 0.7402], ["O", 0.7449, 0.5295, 0.6581], ["Al", 0.8859, 0.1346, 0.6816], ["Al", 0.5097, 0.302, 0.7019], ["Al", 0.3442, 0.77, 0.9316], ["O", 0.9134, 0.8474, 0.9748], ["Al", 0.0106, 0.7582, 0.8239], ["Al", 0.9451, 0.1526, 0.8793], ["O", 0.8284, 0.9087, 0.8929], ["O", 0.4868, 0.9339, 0.552], ["O", 0.6339, 0.3809, 0.7167], ["O", 0.393, 0.8628, 0.9731], ["O", 0.4033, 0.9132, 0.8639], ["O", 0.5579, 0.0798, 0.8142], ["O", 0.7719, 0.6312, 0.5899], ["Al", 0.5151, 0.1083, 0.7625], ["O", 0.049, 0.8949, 0.8383], ["O", 0.1758, 0.525, 0.6918], ["Al", 0.1069, 0.0275, 0.8275], ["O", 0.0103, 0.2533, 0.5678], ["Al", 0.7586, 0.0128, 0.8614], ["Al", 0.6744, 0.6608, 0.543], ["Al", 0.7829, 0.8351, 0.7854], ["O", 0.0488, 0.2543, 0.8942], ["Er", 0.0666, 0.0659, 0.5705], ["O", 0.3674, 0.0382, 0.6405], ["O", 0.5933, 0.9574, 0.6315], ["O", 0.5022, 0.5218, 0.888], ["O", 0.4255, 0.0938, 0.8958], ["O", 0.9293, 0.7178, 0.8677], ["Al", 0.9057, 0.3406, 0.5459], ["O", 0.5751, 0.4471, 0.6088], ["O", 0.2627, 0.7838, 0.5092], ["O", 0.7997, 0.7482, 0.5239], ["O", 0.9658, 0.5964, 0.624], ["O", 0.0759, 0.696, 0.954], ["O", 0.6705, 0.5101, 0.5444], ["Al", 0.5973, 0.5995, 0.921], ["O", 0.1669, 0.5065, 0.7721], ["O", 0.2614, 0.2869, 0.7803], ["Al", 0.5662, 0.8605, 0.5895], ["O", 0.7002, 0.7459, 0.8164], ["O", 0.8956, 0.0938, 0.7388], ["Al", 0.7059, 0.2572, 0.5603], ["O", 0.8209, 0.5466, 0.8214], ["Al", 0.1326, 0.8204, 0.6978], ["O", 0.7002, 0.6934, 0.8971], ["O", 0.2104, 0.1798, 0.5955], ["O", 0.8908, 0.9788, 0.5785], ["O", 0.2001, 0.0728, 0.8664], ["O", 0.0487, 0.6633, 0.5005], ["O", 0.4528, 0.4851, 0.5095], ["O", 0.4252, 0.6917, 0.8404], ["O", 0.8034, 0.256, 0.5179], ["O", 0.8645, 0.3333, 0.9727], ["Al", 0.1894, 0.6646, 0.5257], ["O", 0.1209, 0.7191, 0.5754], ["Al", 0.7493, 0.0006, 0.6088], ["O", 0.1904, 0.7357, 0.6561], ["O", 0.1598, 0.9548, 0.6275], ["O", 0.4905, 0.4621, 0.798], ["O", 0.4868, 0.0043, 0.7175], ["O", 0.9505, 0.5415, 0.7372], ["O", 0.1351, 0.6739, 0.8216], ["O", 0.2714, 0.2678, 0.9146], ["Er", 0.1415, 0.5522, 0.6275], ["Er", 0.5392, 0.6541, 0.776], ["Al", 0.1515, 0.5233, 0.8309], ["Al", 0.8336, 0.6439, 0.6424], ["Al", 0.0187, 0.3865, 0.8745], ["Al", 0.5419, 0.4424, 0.5514], ["O", 0.2731, 0.8543, 0.7913], ["Al", 0.2989, 0.9915, 0.8968], ["O", 0.6591, 0.8684, 0.9596], ["O", 0.4121, 0.3976, 0.6785], ["O", 0.8086, 0.321, 0.7815], ["O", 0.2909, 0.6348, 0.9151], ["Al", 0.5068, 0.0492, 0.665], ["O", 0.1162, 0.3516, 0.6475], ["O", 0.9044, 0.7428, 0.784], ["Er", 0.0093, 0.8656, 0.9102], ["O", 0.9537, 0.4671, 0.5223], ["O", 0.235, 0.8556, 0.9114], ["O", 0.2555, 0.9157, 0.7086], ["O", 0.437, 0.1374, 0.5643], ["Al", 0.8266, 0.8977, 0.5374], ["O", 0.1278, 0.7189, 0.7389], ["Al", 0.5624, 0.0636, 0.5462], ["O", 0.3426, 0.8087, 0.5897], ["Al", 0.4196, 0.2684, 0.5426], ["Al", 0.3699, 0.5832, 0.8706], ["O", 0.6795, 0.1186, 0.5783], ["O", 0.3919, 0.9292, 0.4791], ["O", 0.6668, 0.1455, 0.7465], ["O", 0.111, 0.2341, 0.97], ["O", 0.8048, 0.775, 0.6598], ["Al", 0.8572, 0.8853, 0.6882], ["O", 0.1758, 0.4731, 0.9629], ["O", 0.7931, 0.3601, 0.5864], ["O", 0.001, 0.8812, 0.6967], ["Al", 0.4015, 0.6723, 0.5866], ["Al", 0.5328, 0.4211, 0.8484], ["Al", 0.7959, 0.3973, 0.8271], ["O", 0.3419, 0.3486, 0.9937], ["O", 0.465, 0.2546, 0.7533], ["Al", 0.2517, 0.1472, 0.7556], ["Al", 0.0895, 0.5737, 0.731], ["O", 0.6285, 0.9528, 0.8792], ["O", 0.5317, 0.5997, 0.7086], ["O", 0.5897, 0.0876, 0.4921], ["Al", 0.508, 0.0204, 0.8589], ["O", 0.3968, 0.387, 0.5765], ["Al", 0.3964, 0.8253, 0.8212], ["Al", 0.2238, 0.3319, 0.9599], ["O", 0.5018, 0.7029, 0.9431], ["O", 0.1976, 0.5222, 0.4959], ["Al", 0.7, 0.8446, 0.9081]]}, "structure_after_r2scan": {"lattice_angstrom": [[11.771, 0.0, 0.0], [0.0, 11.771, 0.0], [0.0, 0.0, 31.903]], "sites_fractional": [["Al", 0.9918, 0.0112, 0.4635], ["In", 0.2113, 0.2107, 0.4661], ["Al", 0.0582, 0.5073, 0.4824], ["In", 0.2868, 0.8002, 0.4443], ["Al", 0.4979, 0.007, 0.4553], ["In", 0.7162, 0.2206, 0.4601], ["Al", 0.518, 0.5545, 0.4702], ["In", 0.7563, 0.7425, 0.4552], ["As", 0.104, 0.368, 0.4221], ["As", 0.3788, 0.1374, 0.4148], ["As", 0.1048, 0.8852, 0.414], ["As", 0.395, 0.6298, 0.4132], ["As", 0.6044, 0.3848, 0.4222], ["As", 0.879, 0.1308, 0.415], ["As", 0.619, 0.8768, 0.414], ["As", 0.8998, 0.6161, 0.4172], ["Al", 0.9972, 0.2535, 0.3699], ["In", 0.2505, 0.0047, 0.3683], ["Al", 0.9974, 0.7483, 0.3694], ["In", 0.246, 0.493, 0.3732], ["Al", 0.4996, 0.2588, 0.3704], ["In", 0.7524, 0.0009, 0.3679], ["Al", 0.506, 0.7525, 0.3672], ["In", 0.7521, 0.4995, 0.3722], ["As", 0.1142, 0.125, 0.3228], ["As", 0.3858, 0.375, 0.3228], ["As", 0.1142, 0.625, 0.3228], ["As", 0.3858, 0.875, 0.3228], ["As", 0.6142, 0.125, 0.3228], ["As", 0.8858, 0.375, 0.3228], ["As", 0.6142, 0.625, 0.3228], ["As", 0.8858, 0.875, 0.3228], ["Al", 0.0, 0.0, 0.2767], ["In", 0.25, 0.25, 0.2767], ["Al", 0.0, 0.5, 0.2767], ["In", 0.25, 0.75, 0.2767], ["Al", 0.5, 0.0, 0.2767], ["In", 0.75, 0.25, 0.2767], ["Al", 0.5, 0.5, 0.2767], ["In", 0.75, 0.75, 0.2767], ["As", 0.1142, 0.375, 0.2306], ["As", 0.3858, 0.125, 0.2306], ["As", 0.1142, 0.875, 0.2306], ["As", 0.3858, 0.625, 0.2306], ["As", 0.6142, 0.375, 0.2306], ["As", 0.8858, 0.125, 0.2306], ["As", 0.6142, 0.875, 0.2306], ["As", 0.8858, 0.625, 0.2306], ["Al", 0.0, 0.25, 0.1845], ["In", 0.25, 0.0, 0.1845], ["Al", 0.0, 0.75, 0.1845], ["In", 0.25, 0.5, 0.1845], ["Al", 0.5, 0.25, 0.1845], ["In", 0.75, 0.0, 0.1845], ["Al", 0.5, 0.75, 0.1845], ["In", 0.75, 0.5, 0.1845], ["As", 0.1142, 0.125, 0.1384], ["As", 0.3858, 0.375, 0.1384], ["As", 0.1142, 0.625, 0.1384], ["As", 0.3858, 0.875, 0.1384], ["As", 0.6142, 0.125, 0.1384], ["As", 0.8858, 0.375, 0.1384], ["As", 0.6142, 0.625, 0.1384], ["As", 0.8858, 0.875, 0.1384], ["Al", 0.0055, 0.9976, 0.0899], ["In", 0.2575, 0.2389, 0.0909], ["Al", 0.9991, 0.5007, 0.0945], ["In", 0.2573, 0.7448, 0.0916], ["Al", 0.5033, 0.9998, 0.0922], ["In", 0.753, 0.2411, 0.0893], ["Al", 0.5005, 0.5005, 0.0914], ["In", 0.7581, 0.7385, 0.0928], ["As", 0.0978, 0.3635, 0.0532], ["As", 0.4037, 0.1251, 0.0418], ["As", 0.1237, 0.8707, 0.0439], ["As", 0.4051, 0.6365, 0.044], ["As", 0.6124, 0.3711, 0.0434], ["As", 0.8908, 0.1166, 0.0393], ["As", 0.6171, 0.8649, 0.0505], ["As", 0.8963, 0.6198, 0.0419], ["Al", 0.9857, 0.2676, 0.9946], ["In", 0.2768, 0.9834, 0.9999], ["Al", 0.0067, 0.7517, 0.9955], ["In", 0.2554, 0.4933, 0.0233], ["Al", 0.4764, 0.2863, 0.9914], ["In", 0.7837, 0.9408, 0.0027], ["Al", 0.5354, 0.809, 0.9823], ["In", 0.7723, 0.4726, 0.0007], ["O", 0.0308, 0.136, 0.6603], ["O", 0.3827, 0.5715, 0.6334], ["O", 0.5511, 0.7008, 0.5771], ["O", 0.7214, 0.5966, 0.7452], ["Al", 0.1114, 0.2399, 0.6841], ["O", 0.2314, 0.1493, 0.7], ["Er", 0.9491, 0.6348, 0.5537], ["Al", 0.7205, 0.4791, 0.6022], ["O", 0.7777, 0.8947, 0.7331], ["O", 0.6865, 0.4927, 0.9425], ["Al", 0.7739, 0.0348, 0.7553], ["Al", 0.1432, 0.3577, 0.775], ["O", 0.2923, 0.4918, 0.8436], ["Er", 0.3573, 0.5476, 0.7032], ["Al", 0.2888, 0.4483, 0.5352], ["Al", 0.3074, 0.0589, 0.5894], ["O", 0.0151, 0.0515, 0.9098], ["O", 0.6718, 0.3817, 0.8554], ["Al", 0.1502, 0.5853, 0.9276], ["O", 0.8759, 0.3677, 0.8723], ["O", 0.7877, 0.972, 0.8061], ["Al", 0.4147, 0.3237, 0.7932], ["Al", 0.3797, 0.9191, 0.7447], ["O", 0.5664, 0.2866, 0.5409], ["O", 0.3701, 0.0553, 0.7709], ["O", 0.3075, 0.2986, 0.5118], ["Al", 0.4385, 0.4318, 0.628], ["Al", 0.3542, 0.88, 0.5302], ["O", 0.0866, 0.5184, 0.8837], ["Er", 0.735, 0.32, 0.9156], ["O", 0.7085, 0.8833, 0.5688], ["Al", 0.0048, 0.1514, 0.7695], ["Al", 0.7501, 0.2763, 0.7321], ["Al", 0.4155, 0.2385, 0.8997], ["Al", 0.8552, 0.5965, 0.7668], ["Al", 0.6653, 0.52, 0.7028], ["Al", 0.2414, 0.0215, 0.6687], ["O", 0.8894, 0.9327, 0.4896], ["O", 0.5485, 0.1836, 0.6639], ["O", 0.2437, 0.0522, 0.9428], ["O", 0.8191, 0.0093, 0.6576], ["Al", 0.7933, 0.6699, 0.8502], ["O", 0.0732, 0.3899, 0.8215], ["O", 0.1361, 0.0752, 0.7758], ["O", 0.4463, 0.2978, 0.8488], ["Al", 0.1473, 0.1468, 0.9164], ["Al", 0.2002, 0.8211, 0.604], ["O", 0.4882, 0.8346, 0.7728], ["O", 0.3559, 0.6456, 0.7581], ["O", 0.1694, 0.4231, 0.571], ["Al", 0.1303, 0.297, 0.5948], ["Al", 0.2324, 0.7103, 0.7756], ["O", 0.6175, 0.6555, 0.4887], ["O", 0.2973, 0.5914, 0.561], ["O", 0.0859, 0.0923, 0.4947], ["O", 0.5241, 0.2772, 0.9385], ["O", 0.9833, 0.1245, 0.8243], ["O", 0.8303, 0.254, 0.688], ["O", 0.7949, 0.1465, 0.8815], ["O", 0.2472, 0.9699, 0.5504], ["O", 0.0676, 0.2693, 0.74], ["O", 0.7503, 0.5232, 0.6567], ["Al", 0.8952, 0.1277, 0.6797], ["Al", 0.5221, 0.2894, 0.6992], ["Al", 0.3504, 0.7636, 0.934], ["O", 0.9137, 0.8493, 0.9726], ["Al", 0.0132, 0.7567, 0.8225], ["Al", 0.9454, 0.153, 0.8776], ["O", 0.8248, 0.909, 0.8907], ["O", 0.498, 0.9193, 0.5475], ["O", 0.6425, 0.3727, 0.7137], ["O", 0.3936, 0.8553, 0.9764], ["O", 0.4004, 0.9264, 0.8549], ["O", 0.5686, 0.0841, 0.8124], ["O", 0.7787, 0.6203, 0.5882], ["Al", 0.5247, 0.0997, 0.7599], ["O", 0.0525, 0.8923, 0.838], ["O", 0.18, 0.5277, 0.687], ["Al", 0.1089, 0.0258, 0.8277], ["O", 0.0073, 0.2443, 0.5678], ["Al", 0.7551, 0.0138, 0.8585], ["Al", 0.6783, 0.6515, 0.5429], ["Al", 0.7858, 0.8305, 0.7832], ["O", 0.0511, 0.2528, 0.8925], ["Er", 0.0657, 0.0628, 0.5654], ["O", 0.3702, 0.037, 0.6395], ["O", 0.5953, 0.9488, 0.6294], ["O", 0.5043, 0.5224, 0.8862], ["O", 0.4313, 0.0931, 0.8955], ["O", 0.9289, 0.7184, 0.8658], ["Al", 0.9042, 0.3333, 0.5456], ["O", 0.5753, 0.4432, 0.6084], ["O", 0.2868, 0.7605, 0.507], ["O", 0.8059, 0.7381, 0.5226], ["O", 0.9759, 0.5852, 0.6197], ["O", 0.0765, 0.6995, 0.951], ["O", 0.6707, 0.5004, 0.5433], ["Al", 0.5997, 0.5983, 0.9195], ["O", 0.1742, 0.5004, 0.7679], ["O", 0.2724, 0.2813, 0.779], ["Al", 0.5711, 0.8497, 0.5881], ["O", 0.702, 0.7411, 0.8135], ["O", 0.9045, 0.0886, 0.7373], ["Al", 0.7044, 0.2473, 0.5601], ["O", 0.825, 0.5441, 0.8196], ["Al", 0.1372, 0.8151, 0.6945], ["O", 0.7, 0.6928, 0.8947], ["O", 0.2123, 0.1736, 0.5878], ["O", 0.8952, 0.9775, 0.5756], ["O", 0.2036, 0.0737, 0.8654], ["O", 0.0533, 0.6523, 0.4986], ["O", 0.4496, 0.489, 0.5127], ["O", 0.4307, 0.6934, 0.8395], ["O", 0.8007, 0.2501, 0.5172], ["O", 0.8661, 0.3331, 0.97], ["Al", 0.1925, 0.6582, 0.5247], ["O", 0.1183, 0.7276, 0.5699], ["Al", 0.7523, 0.9919, 0.6071], ["O", 0.1819, 0.7395, 0.6496], ["O", 0.1715, 0.9639, 0.6228], ["O", 0.4956, 0.4548, 0.7955], ["O", 0.4944, 0.9977, 0.7149], ["O", 0.9537, 0.54, 0.7342], ["O", 0.1355, 0.6704, 0.8176], ["O", 0.2743, 0.266, 0.9138], ["Er", 0.1545, 0.5536, 0.623], ["Er", 0.5416, 0.6512, 0.7733], ["Al", 0.1554, 0.5228, 0.8294], ["Al", 0.845, 0.6324, 0.6403], ["Al", 0.0223, 0.3856, 0.8731], ["Al", 0.5415, 0.4341, 0.5516], ["O", 0.2776, 0.8475, 0.7866], ["Al", 0.3047, 0.9901, 0.8945], ["O", 0.6593, 0.8665, 0.958], ["O", 0.4178, 0.381, 0.6783], ["O", 0.8116, 0.319, 0.7798], ["O", 0.2941, 0.631, 0.916], ["Al", 0.5111, 0.0423, 0.6622], ["O", 0.1317, 0.3431, 0.6466], ["O", 0.9084, 0.7397, 0.7822], ["Er", 0.9974, 0.8662, 0.9082], ["O", 0.956, 0.4588, 0.5218], ["O", 0.2564, 0.8517, 0.9086], ["O", 0.261, 0.9092, 0.7053], ["O", 0.4294, 0.1187, 0.562], ["Al", 0.8317, 0.8889, 0.5365], ["O", 0.1331, 0.7125, 0.7348], ["Al", 0.5593, 0.0568, 0.5441], ["O", 0.3482, 0.8031, 0.5891], ["Al", 0.413, 0.2559, 0.5462], ["Al", 0.3725, 0.5872, 0.8702], ["O", 0.6794, 0.1059, 0.5755], ["O", 0.3885, 0.9272, 0.4767], ["O", 0.6758, 0.1389, 0.7432], ["O", 0.1119, 0.2317, 0.9683], ["O", 0.8221, 0.7645, 0.6583], ["Al", 0.8664, 0.8793, 0.686], ["O", 0.1725, 0.4716, 0.9619], ["O", 0.7919, 0.3504, 0.5861], ["O", 0.0103, 0.8852, 0.6945], ["Al", 0.4018, 0.6643, 0.5896], ["Al", 0.5341, 0.4206, 0.8472], ["Al", 0.7978, 0.3951, 0.8254], ["O", 0.3423, 0.3499, 0.9924], ["O", 0.4755, 0.2453, 0.7505], ["Al", 0.2596, 0.1405, 0.7554], ["Al", 0.0932, 0.5677, 0.7273], ["O", 0.626, 0.9515, 0.8767], ["O", 0.5339, 0.588, 0.7078], ["O", 0.5887, 0.0839, 0.4902], ["Al", 0.5093, 0.025, 0.8558], ["O", 0.3941, 0.3785, 0.5782], ["Al", 0.3999, 0.8235, 0.8178], ["Al", 0.224, 0.3311, 0.9586], ["O", 0.5048, 0.7015, 0.9425], ["O", 0.2056, 0.5162, 0.4956], ["Al", 0.6965, 0.8442, 0.906]]}, "definitions": "The barrier for holes is the channel's valence edge less the insulator's, and that for electrons is the insulator's conduction edge less the channel's. By our own rule, the glass's valence edge passes over one filled level for every 20 anions, which in oxides usually puts it 0.2 to 0.7 eV under the highest, and with nitrogen can put it further. Its conduction edge passes over up to as many empty levels that are spread over fewer than ten atoms.", "run_times": ["r²SCAN and HSE06 on the channel's crystal in our DFT code (8 atoms): 322 s on 16 vCPUs (Intel Xeon).", "melt, quench and vibrations of the glass with PET-MAD, 6 runs (120 atoms): 1,157 to 2,822 s each on 4 vCPUs (AMD EPYC, Intel Xeon).", "r²SCAN relaxation of the glass in our DFT code, 6 runs (120 atoms): 134 to 721 s each on 16 vCPUs (AMD EPYC, Intel Xeon).", "levels of the glass in our DFT code, once with HSE06 and twice with dielectric-dependent PBE0, 6 runs (120 atoms): 161 to 387 s each on 16 vCPUs (AMD EPYC, Intel Xeon).", "melt and quench of the insulator on the channel with PET-MAD, 10 runs (265 atoms): 806 to 1,830 s each on 16 vCPUs (AMD EPYC, Intel Xeon).", "r²SCAN relaxation of the stack in our DFT code, 10 runs (265 atoms): 168 to 644 s each on 16 vCPUs (AMD EPYC, Intel Xeon)."]}